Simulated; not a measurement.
{"formula": "BaCuO2(O2)", "space_group": "P-1", "property": "magnetic ground state among collinear orders", "method": {"name": "r²SCAN", "program": "dft", "known_error": "On insulators without a U in our tests, it told rightly whether a magnet has a net moment or is an antiferromagnet in 124 of 135, missed measured ordered moments by 0.4 μB on average, and gave an order to 9 of 22 that really have none. Its competing phases and elements may have used one too. Put on one zero, their energies agreed within 0.13 meV per atom in nine of ten, but about one magnetic run in fifty ended in another state."}, "notes": ["The moments are spins alone, and a site's is that within a sphere whose radius is about 0.4 of its atom's shortest bond.", "A label such as O3 counts that element's sites, in the structure's order.", "Where the moments lie on non-metals, the gap in r²SCAN can be far narrower than a hybrid functional's."], "caution": "Some of these results are doubtful; see the notes after them.", "values": {"magnetic_order": "antiferromagnetic", "kind_of_order_is_decided_in_this_method": true, "net_moment_μB_per_formula_unit": 0.0, "site_moments_μB": {"O3": [0.33, -0.33], "O4": [0.25, -0.25]}, "list_of_orders": [{"order": "the ground state's order (spins opposed in all of the O3–O4 pairs at 2.70 Å, all of the O4–O4 pairs at 3.77 Å, none of the O3–O4 pairs at 3.78 Å and all of the O3–O3 pairs at 4.78 Å)", "energy_meV_per_magnetic_atom": -20}, {"order": "spins opposed in all of the O3–O4 pairs at 2.70 Å, none of the O4–O4 pairs at 3.77 Å, all of the O3–O4 pairs at 3.78 Å and all of the O3–O3 pairs at 4.78 Å", "energy_meV_per_magnetic_atom": -19.9}, {"order": "spins opposed in none of the O3–O4 pairs at 2.70 Å, none of the O4–O4 pairs at 3.77 Å, all of the O3–O4 pairs at 3.78 Å and all of the O3–O3 pairs at 4.78 Å", "energy_meV_per_magnetic_atom": -0.5}, {"order": "parallel spins", "energy_meV_per_magnetic_atom": 0}]}, "structure": {"cell": {"a": 4.626, "b": 5.967, "c": 6.835, "alpha": 72.58, "beta": 86.85, "gamma": 85.14}, "sites": [["Ba", "2i", 0.22, 0.0949, 0.2058], ["Cu", "2i", 0.1868, 0.3914, 0.6494], ["O", "2i", 0.0675, 0.6947, 0.5058], ["O", "2i", 0.2622, 0.0988, 0.8063], ["O", "2i", 0.3229, 0.6162, 0.1267], ["O", "2i", 0.4649, 0.518, 0.7711]], "relaxed_in": "r²SCAN", "starting_structure": "a calculated one from the Alexandria database"}, "ground_state": {"method": "r²SCAN", "program": "dft", "energy_above_hull_meV_per_atom": 83}, "notes_on_the_results": {"notes": ["By their coarse meshes of k-points, the list's energies can be several meV off.", "Spins are parallel out to 1.30 Å, and opposed in all of the O3–O4 pairs at 2.70 Å and in all of the O3–O3 pairs at 2.89 Å. The spins form alternating (011) layers, 2.3 to 2.8 Å apart.", "This is the lowest state found from 19 collinear starts. The list's distances and energies, per magnetic atom, are from rougher runs with fewer k-points, on one structure close to the final one. With the two compared states relaxed and with the full k-points, this state lies 41 meV per magnetic atom below the state without moments. The list leaves out further states, from −0.2 up. The atoms that count as magnetic here are half of the O.", "A start with parallel spins that is relaxed from this order's structure ends 9.6 meV per magnetic atom above it. So the larger difference holds a change of structure, and isn't only a coupling of the spins.", "Parallel spins lie much closer to this order in the list than the final runs imply. So the final difference may be too large for a coupling of the spins."]}}